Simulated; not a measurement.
{"formula": "Na5Hf2F13", "space_group": "C2/m", "property": "point defect", "of": {"defect": "Sc on Hf's site"}, "method": {"name": "HSE06 supercell at one k-point, with the atoms held where r²SCAN left them after a search in PBEsol, and corrected for its size", "program": "VASP 6.6.1, with our DFT code for the band gap and the permittivities, and pydefect 0.10.1 for the correction", "known_error": "Only two deep acceptors' levels were checked, which were 0.06 and 0.13 eV deeper than measured; it binds localised holes less deeply than our study in r²SCAN, by up to 2 eV in the widest gaps."}, "notes": ["Charges from +3 to −1 were calculated, in a supercell of 60 atoms whose images lie 9.9 Å apart. There, at one mean-value k-point, away from Γ, VASP relaxed 17 defect structures with PBEsol, and then, with r²SCAN, the best at each charge that the defect held. A relaxation stops, often at its first step in the second functional, once it is predicted to gain under 4 meV more in the first or 8 meV in the second, and that gain is counted. One that runs out of steps may have up to 50 meV left. The size correction (after Kumagai and Oba) uses a static permittivity of 5.8 to 6.8 by axis.", "Where Sc has a partly filled d or f shell, its levels are less sure, since its structures and spins come from semilocal functionals, and a hybrid too can misplace such a shell.", "Only the nearest neighbours are listed, so longer bonds may be left out.", "The remaining notes are on the crystal's structure and ground state.", "The gap of a halide in r²SCAN is typically 25 to 35% too narrow, by our tests."], "caution": "Some of these results are doubtful; see the notes after them.", "values": {"host_band_gap_eV": 9.02, "stable_charges": [0, -1], "further_charges_may_be_stable": true, "transition_levels": [{"charges": "0/-1", "above_valence_band_eV": 1.89, "below_conduction_band_eV": 7.13}]}, "structure": {"cell": {"a": 11.526, "b": 5.476, "c": 8.376, "beta": 97.25}, "sites": [["Na", "2a", 0, 0, 0], ["Na", "4i", 0.164, 0, 0.4278], ["Na", "4i", 0.2777, 0, 0.8456], ["Hf", "4i", 0.4268, 0, 0.2558], ["F", "2d", 0, 0.5, 0.5], ["F", "8j", 0.0619, 0.2618, 0.2498], ["F", "8j", 0.1337, 0.2741, 0.9303], ["F", "8j", 0.1814, 0.2624, 0.6429]], "relaxed_in": "r²SCAN", "starting_structure": "a measured one from the Crystallography Open Database"}, "ground_state": {"method": "r²SCAN", "program": "our DFT code", "energy_above_hull_meV_per_atom": 0, "magnetic_order": "none"}, "notes_on_the_results": {"notes": ["VASP then ran HSE06 on two of the defect's structures and on the perfect cell, with the atoms held. Those are the states that were stable in r²SCAN or might become so, with any other spin that lay lowest in PBEsol but that neither of the two could hold, and the hybrid hasn't tested any other charge. The valence-band top is the perfect cell's highest level, moved by r²SCAN's step from its k-point to the true top, and the gap of 9.0 eV is HSE06's by our DFT code. These values leave out spin–orbit coupling, which hardly changes the ground state's gap.", "As the Fermi level rises through the gap, the defect's charge goes from 0 to −1. (0/−1) lies 1.89 eV above the valence-band top and 7.13 eV below the conduction-band bottom. No positive state was found to be stable in the gap (but no starting structure put a second hole into the first one's distortion).", "Counting from the valence-band top, the study from r²SCAN's energies, in the same gap, has (0/−1) at 3.47 eV. That study's energy at a charge of 0 isn't plain r²SCAN's, whose self-interaction tends to spread a carrier. The trapped hole's energy is taken from its orbital, as calculated in the same structure without that carrier.", "At a charge of −1, it has 7 F at 2.08 to 2.18 Å, where Hf had 7 F at 2.04 to 2.11 Å. At a charge of 0, with one unpaired electron and 97% of the atoms' spin on two F, it has 7 F at 2.02 to 2.19 Å, where Hf had 7 F at 2.04 to 2.11 Å.", "With self-interaction taken out, the study in r²SCAN traps a hole 3.47 eV from the valence-band top, at a charge of 0. Methods can differ by half an eV or more on such a carrier, even on one structure.", "HSE06 often makes so wide a gap too narrow, by a few tenths of an eV or, in the widest, by over 2 eV, so levels may lie further from one edge or both than is given, and one just inside the true gap may be missed."]}, "run_times": {"this_property": ["Our DFT code, r²SCAN single point (20 atoms, 36 k-points): 10 s on 4 vCPUs (Intel Xeon).", "Our DFT code, HSE06 single point with band energies (20 atoms, 30 k-points, bands at 2 k-points): 86 s on 16 vCPUs (Intel Xeon).", "Our DFT code, r²SCAN single point with band energies (20 atoms, 72 k-points, bands at 4 k-points): 13 s on 4 vCPUs (Intel Xeon).", "Our DFT code, r²SCAN DFPT Γ-point phonons, permittivity and Born charges with their ground state (20 atoms, 36 k-points, further k-points of its own for the field's response): 45 s on 16 vCPUs (Intel Xeon).", "pydefect, finite-size charge corrections, 24 runs: 1 to 3 s each on 4 vCPUs (AMD EPYC), summing to 52 s.", "Its runs, timed or not, include those on the perfect crystal, and the semilocal search for the defect's structures."]}}